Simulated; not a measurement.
{"material": "amorphous Nb₀.₇Al₀.₃O₂.₂ on GaN", "family": "amorphous insulators on GaN and silicon carbide", "design": {"channel": "GaN", "host": "Nb", "guest": "Al", "share": 0.3, "nitrogen": 0}, "what": "one periodic stack of amorphous Nb₀.₇Al₀.₃O₂.₂ and GaN(0001), with two interfaces", "formula": "Al10Ga120Nb24H18N120O84", "method": "Quenched from the melt with the learned potential PET-MAD, and partly relaxed in r²SCAN with the channel's inner planes held. The barriers use this stack's line-up, HSE06 edges for the channel, and dielectric-dependent PBE0 edges for the vibrating glass. The channel is two mirrored halves, whose backs are capped with hydrogen and face each other across a gap.", "check_against_measurements": {"summary": "Barriers for holes were compared with 18 photoemission values from three groups, mostly of simple oxides on GaN. A change of insulator within one group's values was 0.63 eV off, against 1.03 eV for predicting no change, but among the metal oxides alone it was hardly better than predicting no change. Barriers for electrons failed the same check (1.6 eV off, no better than no change), and oxynitrides, the interface's own dipole and the other properties are unchecked.", "properties": {"barrier for holes": {"bar": "missed, with an error in a change of 0.63 eV, where 0.5 was allowed and predicting no change gives 1.03", "least_change_taken_as_resolved": "0.65 eV"}}, "failed": {"barrier for electrons": "an error in a change of 1.63 eV, against a bar of 0.50 and 1.60 for predicting no change"}}, "known_limit": "Against 12 measured cases on GaN and SiC, ten of this method's conduction edges were within about 0.8 eV, as often high as low. MgO's was about 3 eV too low, and that of an oxide of Al and Ti 1.5 eV too high. So a change in the barrier for electrons between insulators was no better than predicting none.", "caveats": ["By our own rule, a cell is partly crystallised if its cations' strongest Bragg peak is over half a perfect crystal's. Glassy ones have 0.15 to 0.4 of it, and some lie between.", "The hybrid's gaps of these glasses can miss those of real films by about 2 eV either way. Silica's is 9.9 eV against a measured 8.9 (Afanas'ev and Stesmans, 2000), and MgO's barriers on GaN are 2.3 eV for holes and 0.1 for electrons, against a measured 1.2 and 2.8 (Supardan and colleagues, 2019)."], "quench_ps": 13.8, "partly_crystallised": false, "strongest_bragg_peak_of_the_cations": 0.242, "barriers_ev": {"electrons": 0.956, "holes": 1.688}, "r2scan_gap_at_one_k_point_ev": 2.331, "largest_force_left_ev_angstrom": 0.073, "structure_from_learned_potential": {"lattice_angstrom": [[9.567, 5.524, 0.0], [-9.567, 5.524, 0.0], [0.0, 0.0, 49.077]], "sites_fractional": [["Ga", 0.9966, 0.4968, 0.5698], ["Ga", 0.1594, 0.8271, 0.5724], ["Ga", 0.0065, 0.0067, 0.5737], ["Ga", 0.1685, 0.3375, 0.5693], ["Ga", 0.3337, 0.6674, 0.5704], ["Ga", 0.335, 0.167, 0.572], ["Ga", 0.5028, 0.5028, 0.5703], ["Ga", 0.6692, 0.8359, 0.571], ["Ga", 0.5006, 0.0004, 0.5719], ["Ga", 0.6669, 0.3331, 0.5724], ["Ga", 0.8332, 0.67, 0.5727], ["Ga", 0.835, 0.1666, 0.5724], ["N", 0.1651, 0.6643, 0.5587], ["N", 0.3298, 0.9949, 0.5597], ["N", 0.1714, 0.1705, 0.5584], ["N", 0.3364, 0.5032, 0.5581], ["N", 0.5011, 0.8355, 0.5583], ["N", 0.5011, 0.3337, 0.5589], ["N", 0.6691, 0.67, 0.558], ["N", 0.8379, 0.0016, 0.5593], ["N", 0.6677, 0.1662, 0.5589], ["N", 0.8303, 0.5023, 0.5588], ["N", 0.9991, 0.8373, 0.5593], ["N", 0.9991, 0.3322, 0.5573], ["Ga", 0.1664, 0.6666, 0.5187], ["Ga", 0.3327, 0.9989, 0.5194], ["Ga", 0.1671, 0.1663, 0.5188], ["Ga", 0.334, 0.5005, 0.5183], ["Ga", 0.5006, 0.8341, 0.5187], ["Ga", 0.5002, 0.3331, 0.519], ["Ga", 0.6677, 0.6675, 0.5186], ["Ga", 0.8346, 0.0005, 0.5193], ["Ga", 0.6672, 0.1666, 0.5191], ["Ga", 0.8322, 0.5004, 0.519], ["Ga", 0.9995, 0.8342, 0.5194], ["Ga", 0.9993, 0.3326, 0.5182], ["N", 0.0, 0.5, 0.5057], ["N", 0.1667, 0.8333, 0.5057], ["N", 0.0, 0.0, 0.5057], ["N", 0.1667, 0.3333, 0.5057], ["N", 0.3333, 0.6667, 0.5057], ["N", 0.3333, 0.1667, 0.5057], ["N", 0.5, 0.5, 0.5057], ["N", 0.6667, 0.8333, 0.5057], ["N", 0.5, 0.0, 0.5057], ["N", 0.6667, 0.3333, 0.5057], ["N", 0.8333, 0.6667, 0.5057], ["N", 0.8333, 0.1667, 0.5057], ["Ga", 0.0, 0.5, 0.4659], ["Ga", 0.1667, 0.8333, 0.4659], ["Ga", 0.0, 0.0, 0.4659], ["Ga", 0.1667, 0.3333, 0.4659], ["Ga", 0.3333, 0.6667, 0.4659], ["Ga", 0.3333, 0.1667, 0.4659], ["Ga", 0.5, 0.5, 0.4659], ["Ga", 0.6667, 0.8333, 0.4659], ["Ga", 0.5, 0.0, 0.4659], ["Ga", 0.6667, 0.3333, 0.4659], ["Ga", 0.8333, 0.6667, 0.4659], ["Ga", 0.8333, 0.1667, 0.4659], ["N", 0.1667, 0.6667, 0.4528], ["N", 0.3333, 1.0, 0.4528], ["N", 0.1667, 0.1667, 0.4528], ["N", 0.3333, 0.5, 0.4528], ["N", 0.5, 0.8333, 0.4528], ["N", 0.5, 0.3333, 0.4528], ["N", 0.6667, 0.6667, 0.4528], ["N", 0.8333, 1.0, 0.4528], ["N", 0.6667, 0.1667, 0.4528], ["N", 0.8333, 0.5, 0.4528], ["N", 0.0, 0.8333, 0.4528], ["N", 1.0, 0.3333, 0.4528], ["Ga", 0.1667, 0.6667, 0.4129], ["Ga", 0.3333, 1.0, 0.4129], ["Ga", 0.1667, 0.1667, 0.4129], ["Ga", 0.3333, 0.5, 0.4129], ["Ga", 0.5, 0.8333, 0.4129], ["Ga", 0.5, 0.3333, 0.4129], ["Ga", 0.6667, 0.6667, 0.4129], ["Ga", 0.8333, 1.0, 0.4129], ["Ga", 0.6667, 0.1667, 0.4129], ["Ga", 0.8333, 0.5, 0.4129], ["Ga", 0.0, 0.8333, 0.4129], ["Ga", 1.0, 0.3333, 0.4129], ["N", 0.0, 0.5, 0.3999], ["N", 0.1667, 0.8333, 0.3999], ["N", 0.0, 0.0, 0.3999], ["N", 0.1667, 0.3333, 0.3999], ["N", 0.3333, 0.6667, 0.3999], ["N", 0.3333, 0.1667, 0.3999], ["N", 0.5, 0.5, 0.3999], ["N", 0.6667, 0.8333, 0.3999], ["N", 0.5, 0.0, 0.3999], ["N", 0.6667, 0.3333, 0.3999], ["N", 0.8333, 0.6667, 0.3999], ["N", 0.8333, 0.1667, 0.3999], ["Ga", 0.0, 0.5, 0.36], ["Ga", 0.1667, 0.8333, 0.36], ["Ga", 0.0, 0.0, 0.36], ["Ga", 0.1667, 0.3333, 0.36], ["Ga", 0.3333, 0.6667, 0.36], ["Ga", 0.3333, 0.1667, 0.36], ["Ga", 0.5, 0.5, 0.36], ["Ga", 0.6667, 0.8333, 0.36], ["Ga", 0.5, 0.0, 0.36], ["Ga", 0.6667, 0.3333, 0.36], ["Ga", 0.8333, 0.6667, 0.36], ["Ga", 0.8333, 0.1667, 0.36], ["N", 0.1667, 0.6667, 0.347], ["N", 0.3333, 1.0, 0.347], ["N", 0.1667, 0.1667, 0.347], ["N", 0.3333, 0.5, 0.347], ["N", 0.5, 0.8333, 0.347], ["N", 0.5, 0.3333, 0.347], ["N", 0.6667, 0.6667, 0.347], ["N", 0.8333, 1.0, 0.347], ["N", 0.6667, 0.1667, 0.347], ["N", 0.8333, 0.5, 0.347], ["N", 0.0, 0.8333, 0.347], ["N", 1.0, 0.3333, 0.347], ["H", 0.3333, 1.0, 0.3262], ["H", 0.1667, 0.1667, 0.3262], ["H", 0.3333, 0.5, 0.3262], ["H", 0.5, 0.8333, 0.3262], ["H", 0.6667, 0.6667, 0.3262], ["H", 0.6667, 0.1667, 0.3262], ["H", 0.8333, 0.5, 0.3262], ["H", 0.0, 0.8333, 0.3262], ["H", 1.0, 0.3333, 0.3262], ["Ga", 0.9991, 0.5009, 0.0024], ["Ga", 0.1647, 0.8335, 0.0009], ["Ga", 0.0023, 0.9994, 0.9994], ["Ga", 0.1649, 0.3381, 0.0006], ["Ga", 0.3312, 0.6707, 0.001], ["Ga", 0.3345, 0.1692, 0.9984], ["Ga", 0.4968, 0.506, 0.0003], ["Ga", 0.6625, 0.8467, 0.9959], ["Ga", 0.5085, 0.0004, 0.0027], ["Ga", 0.6644, 0.3363, 0.0012], ["Ga", 0.8263, 0.6684, 0.0017], ["Ga", 0.8271, 0.1619, 0.9971], ["N", 0.1631, 0.6671, 0.0142], ["N", 0.3366, 0.003, 0.0117], ["N", 0.1698, 0.1718, 0.0123], ["N", 0.3301, 0.5006, 0.0138], ["N", 0.4962, 0.8295, 0.0152], ["N", 0.4974, 0.3373, 0.0122], ["N", 0.6623, 0.674, 0.0125], ["N", 0.8361, 0.0008, 0.0119], ["N", 0.6704, 0.1763, 0.0141], ["N", 0.8309, 0.5027, 0.0135], ["N", 0.997, 0.8298, 0.0137], ["N", 0.9958, 0.332, 0.0128], ["Ga", 0.1669, 0.6668, 0.0534], ["Ga", 0.3342, 0.0008, 0.0525], ["Ga", 0.1671, 0.1675, 0.0523], ["Ga", 0.333, 0.5001, 0.053], ["Ga", 0.5004, 0.8321, 0.0536], ["Ga", 0.4994, 0.3339, 0.0525], ["Ga", 0.6656, 0.6688, 0.0523], ["Ga", 0.8329, 0.9995, 0.0517], ["Ga", 0.6686, 0.1684, 0.0532], ["Ga", 0.8329, 0.5003, 0.0532], ["Ga", 0.9995, 0.8329, 0.0531], ["Ga", 0.9989, 0.332, 0.0526], ["N", 0.0, 0.5, 0.066], ["N", 0.1667, 0.8333, 0.066], ["N", 0.0, 0.0, 0.066], ["N", 0.1667, 0.3333, 0.066], ["N", 0.3333, 0.6667, 0.066], ["N", 0.3333, 0.1667, 0.066], ["N", 0.5, 0.5, 0.066], ["N", 0.6667, 0.8333, 0.066], ["N", 0.5, 0.0, 0.066], ["N", 0.6667, 0.3333, 0.066], ["N", 0.8333, 0.6667, 0.066], ["N", 0.8333, 0.1667, 0.066], ["Ga", 0.0, 0.5, 0.1058], ["Ga", 0.1667, 0.8333, 0.1058], ["Ga", 0.0, 0.0, 0.1058], ["Ga", 0.1667, 0.3333, 0.1058], ["Ga", 0.3333, 0.6667, 0.1058], ["Ga", 0.3333, 0.1667, 0.1058], ["Ga", 0.5, 0.5, 0.1058], ["Ga", 0.6667, 0.8333, 0.1058], ["Ga", 0.5, 0.0, 0.1058], ["Ga", 0.6667, 0.3333, 0.1058], ["Ga", 0.8333, 0.6667, 0.1058], ["Ga", 0.8333, 0.1667, 0.1058], ["N", 0.1667, 0.6667, 0.1189], ["N", 0.3333, 1.0, 0.1189], ["N", 0.1667, 0.1667, 0.1189], ["N", 0.3333, 0.5, 0.1189], ["N", 0.5, 0.8333, 0.1189], ["N", 0.5, 0.3333, 0.1189], ["N", 0.6667, 0.6667, 0.1189], ["N", 0.8333, 1.0, 0.1189], ["N", 0.6667, 0.1667, 0.1189], ["N", 0.8333, 0.5, 0.1189], ["N", 0.0, 0.8333, 0.1189], ["N", 1.0, 0.3333, 0.1189], ["Ga", 0.1667, 0.6667, 0.1588], ["Ga", 0.3333, 1.0, 0.1588], ["Ga", 0.1667, 0.1667, 0.1588], ["Ga", 0.3333, 0.5, 0.1588], ["Ga", 0.5, 0.8333, 0.1588], ["Ga", 0.5, 0.3333, 0.1588], ["Ga", 0.6667, 0.6667, 0.1588], ["Ga", 0.8333, 1.0, 0.1588], ["Ga", 0.6667, 0.1667, 0.1588], ["Ga", 0.8333, 0.5, 0.1588], ["Ga", 0.0, 0.8333, 0.1588], ["Ga", 1.0, 0.3333, 0.1588], ["N", 0.0, 0.5, 0.1718], ["N", 0.1667, 0.8333, 0.1718], ["N", 0.0, 0.0, 0.1718], ["N", 0.1667, 0.3333, 0.1718], ["N", 0.3333, 0.6667, 0.1718], ["N", 0.3333, 0.1667, 0.1718], ["N", 0.5, 0.5, 0.1718], ["N", 0.6667, 0.8333, 0.1718], ["N", 0.5, 0.0, 0.1718], ["N", 0.6667, 0.3333, 0.1718], ["N", 0.8333, 0.6667, 0.1718], ["N", 0.8333, 0.1667, 0.1718], ["Ga", 0.0, 0.5, 0.2117], ["Ga", 0.1667, 0.8333, 0.2117], ["Ga", 0.0, 0.0, 0.2117], ["Ga", 0.1667, 0.3333, 0.2117], ["Ga", 0.3333, 0.6667, 0.2117], ["Ga", 0.3333, 0.1667, 0.2117], ["Ga", 0.5, 0.5, 0.2117], ["Ga", 0.6667, 0.8333, 0.2117], ["Ga", 0.5, 0.0, 0.2117], ["Ga", 0.6667, 0.3333, 0.2117], ["Ga", 0.8333, 0.6667, 0.2117], ["Ga", 0.8333, 0.1667, 0.2117], ["N", 0.1667, 0.6667, 0.2247], ["N", 0.3333, 1.0, 0.2247], ["N", 0.1667, 0.1667, 0.2247], ["N", 0.3333, 0.5, 0.2247], ["N", 0.5, 0.8333, 0.2247], ["N", 0.5, 0.3333, 0.2247], ["N", 0.6667, 0.6667, 0.2247], ["N", 0.8333, 1.0, 0.2247], ["N", 0.6667, 0.1667, 0.2247], ["N", 0.8333, 0.5, 0.2247], ["N", 0.0, 0.8333, 0.2247], ["N", 1.0, 0.3333, 0.2247], ["H", 0.3333, 1.0, 0.2455], ["H", 0.1667, 0.1667, 0.2455], ["H", 0.3333, 0.5, 0.2455], ["H", 0.5, 0.8333, 0.2455], ["H", 0.6667, 0.6667, 0.2455], ["H", 0.6667, 0.1667, 0.2455], ["H", 0.8333, 0.5, 0.2455], ["H", 0.0, 0.8333, 0.2455], ["H", 1.0, 0.3333, 0.2455], ["O", 0.7813, 0.5511, 0.8693], ["Nb", 0.0424, 0.2243, 0.6298], ["Nb", 0.2728, 0.9062, 0.6739], ["O", 0.6486, 0.4041, 0.7559], ["Nb", 0.7304, 0.5786, 0.6896], ["O", 0.8366, 0.2988, 0.7009], ["O", 0.5213, 0.3137, 0.9113], ["O", 0.217, 0.7162, 0.9079], ["O", 0.6603, 0.6479, 0.711], ["O", 0.6627, 0.2619, 0.8012], ["O", 0.3482, 0.691, 0.6083], ["Nb", 0.0446, 0.7658, 0.7365], ["O", 0.1268, 0.6284, 0.8478], ["O", 0.0024, 0.7921, 0.8413], ["Nb", 0.326, 0.8434, 0.7859], ["Al", 0.1848, 0.0885, 0.9427], ["Nb", 0.8341, 0.2752, 0.8862], ["O", 0.3735, 0.649, 0.8592], ["O", 0.6555, 0.2988, 0.6099], ["Nb", 0.9419, 0.605, 0.8457], ["O", 0.9035, 0.4085, 0.8605], ["O", 0.1825, 0.8118, 0.9641], ["O", 0.4477, 0.0202, 0.7011], ["O", 0.0098, 0.3209, 0.9082], ["O", 0.6446, 0.1705, 0.7326], ["Nb", 0.4896, 0.8191, 0.629], ["O", 0.6007, 0.5062, 0.6584], ["O", 0.6269, 0.9971, 0.976], ["O", 0.3413, 0.5555, 0.9145], ["O", 0.3636, 0.0833, 0.6541], ["O", 0.5411, 0.8372, 0.9124], ["O", 0.4058, 0.1172, 0.7611], ["O", 0.3814, 0.9679, 0.8141], ["Nb", 0.3765, 0.7128, 0.8941], ["O", 0.8648, 0.1972, 0.806], ["O", 0.9508, 0.4595, 0.606], ["O", 0.4863, 0.5275, 0.9619], ["O", 0.4408, 0.8991, 0.7562], ["O", 0.6538, 0.8309, 0.6087], ["O", 0.965, 0.3099, 0.6525], ["Nb", 0.6561, 0.9918, 0.9363], ["O", 0.4014, 0.9024, 0.8731], ["O", 0.1448, 0.7719, 0.7701], ["Al", 0.4676, 0.0445, 0.7367], ["Al", 0.5037, 0.1502, 0.6275], ["O", 0.1003, 0.1671, 0.926], ["O", 0.1269, 0.7144, 0.6637], ["O", 0.6476, 0.1777, 0.8752], ["Nb", 0.8815, 0.3638, 0.7966], ["O", 0.4308, 0.1803, 0.8496], ["O", 0.3556, 0.1755, 0.959], ["O", 0.4811, 0.4424, 0.8625], ["Nb", 0.0469, 0.1664, 0.8871], ["O", 0.9497, 0.6743, 0.9235], ["O", 0.1767, 0.3725, 0.962], ["O", 0.5285, 0.5312, 0.6073], ["Nb", 0.1398, 0.8013, 0.9284], ["O", 0.8593, 0.1746, 0.6096], ["O", 0.5045, 0.999, 0.6109], ["O", 0.6853, 0.8256, 0.9573], ["O", 0.6545, 0.3873, 0.7017], ["Nb", 0.6073, 0.4692, 0.8881], ["O", 0.6333, 0.0075, 0.8356], ["Al", 0.6503, 0.6589, 0.9474], ["Nb", 0.3284, 0.2678, 0.8387], ["O", 0.0037, 0.9926, 0.8764], ["O", 0.9707, 0.8645, 0.7429], ["O", 0.0998, 0.7738, 0.6083], ["O", 0.6489, 0.1947, 0.6535], ["O", 0.0525, 0.0547, 0.6104], ["O", 0.6454, 0.6106, 0.9133], ["O", 0.4003, 0.8581, 0.6586], ["Nb", 0.2376, 0.5607, 0.8283], ["O", 0.8676, 0.5126, 0.6523], ["O", 0.2168, 0.2685, 0.8726], ["O", 0.1628, 0.1976, 0.652], ["O", 0.8686, 0.9522, 0.8264], ["O", 0.546, 0.7191, 0.652], ["O", 0.7913, 0.085, 0.9108], ["Nb", 0.8371, 0.3524, 0.6337], ["O", 0.1655, 0.3583, 0.6068], ["O", 0.5518, 0.0835, 0.9339], ["O", 0.3513, 0.1535, 0.6092], ["O", 0.8959, 0.5924, 0.719], ["Al", 0.813, 0.0671, 0.8312], ["O", 0.0636, 0.9858, 0.9663], ["Nb", 0.995, 0.7242, 0.6404], ["O", 0.2652, 0.4122, 0.8279], ["Al", 0.2094, 0.0862, 0.6345], ["O", 0.7008, 0.0034, 0.6847], ["O", 0.9053, 0.1704, 0.8622], ["O", 0.3414, 0.6956, 0.8007], ["Al", 0.0082, 0.9534, 0.8407], ["O", 0.8961, 0.3934, 0.7592], ["Nb", 0.8374, 0.5016, 0.9443], ["Nb", 0.6512, 0.6469, 0.6331], ["O", 0.0731, 0.4669, 0.8055], ["O", 0.1715, 0.1018, 0.8301], ["O", 0.1854, 0.8673, 0.7104], ["Al", 0.3313, 0.5291, 0.9499], ["O", 0.3381, 0.6723, 0.9647], ["O", 0.2026, 0.9825, 0.9179], ["O", 0.8688, 0.5257, 0.8127], ["O", 0.1159, 0.9217, 0.653], ["Al", 0.5168, 0.2203, 0.9403], ["Nb", 0.7778, 0.3777, 0.7278], ["Nb", 0.5316, 0.279, 0.781], ["O", 0.7767, 0.6243, 0.9639], ["Al", 0.0255, 0.2645, 0.9414], ["O", 0.6604, 0.341, 0.9622], ["Nb", 0.6586, 0.1301, 0.6899], ["Nb", 0.5002, 0.0437, 0.8503], ["O", 0.4298, 0.3306, 0.8039], ["O", 0.874, 0.1761, 0.9606], ["O", 0.8223, 0.6781, 0.6108], ["O", 0.8391, 0.7312, 0.661], ["O", 0.7993, 0.391, 0.9139], ["O", 0.9727, 0.495, 0.9638]]}, "structure_after_r2scan": {"lattice_angstrom": [[9.567, 5.524, 0.0], [-9.567, 5.524, 0.0], [0.0, 0.0, 49.077]], "sites_fractional": [["Ga", 0.9971, 0.4972, 0.5702], ["Ga", 0.1607, 0.8277, 0.5722], ["Ga", 0.0065, 0.0063, 0.5735], ["Ga", 0.1689, 0.3374, 0.5695], ["Ga", 0.335, 0.6676, 0.5704], ["Ga", 0.3353, 0.1667, 0.5718], ["Ga", 0.5036, 0.5022, 0.5704], ["Ga", 0.6699, 0.8354, 0.5711], ["Ga", 0.5018, 0.9999, 0.5719], ["Ga", 0.6672, 0.3323, 0.572], ["Ga", 0.8338, 0.6695, 0.5724], ["Ga", 0.8358, 0.167, 0.5722], ["N", 0.166, 0.6643, 0.5588], ["N", 0.3311, 0.9952, 0.5595], ["N", 0.1717, 0.1705, 0.5585], ["N", 0.3371, 0.503, 0.5581], ["N", 0.5022, 0.8353, 0.5582], ["N", 0.5014, 0.3333, 0.5588], ["N", 0.6696, 0.6696, 0.558], ["N", 0.8383, 0.0016, 0.5593], ["N", 0.6684, 0.1658, 0.5587], ["N", 0.8309, 0.5018, 0.5587], ["N", 0.9998, 0.8372, 0.5592], ["N", 0.0001, 0.3331, 0.5574], ["Ga", 0.1665, 0.6666, 0.5188], ["Ga", 0.333, 0.9989, 0.5193], ["Ga", 0.1671, 0.1665, 0.5189], ["Ga", 0.334, 0.5005, 0.5184], ["Ga", 0.5008, 0.8342, 0.5187], ["Ga", 0.5003, 0.3331, 0.5189], ["Ga", 0.6678, 0.6675, 0.5186], ["Ga", 0.8346, 0.0005, 0.5193], ["Ga", 0.6672, 0.1665, 0.5191], ["Ga", 0.8323, 0.5004, 0.519], ["Ga", 0.9995, 0.8342, 0.5193], ["Ga", 0.9994, 0.3329, 0.5183], ["N", 0.0, 0.5, 0.5057], ["N", 0.1667, 0.8333, 0.5057], ["N", 0.0, 0.0, 0.5057], ["N", 0.1667, 0.3333, 0.5057], ["N", 0.3333, 0.6667, 0.5057], ["N", 0.3333, 0.1667, 0.5057], ["N", 0.5, 0.5, 0.5057], ["N", 0.6667, 0.8333, 0.5057], ["N", 0.5, 0.0, 0.5057], ["N", 0.6667, 0.3333, 0.5057], ["N", 0.8333, 0.6667, 0.5057], ["N", 0.8333, 0.1667, 0.5057], ["Ga", 0.0, 0.5, 0.4659], ["Ga", 0.1667, 0.8333, 0.4659], ["Ga", 0.0, 0.0, 0.4659], ["Ga", 0.1667, 0.3333, 0.4659], ["Ga", 0.3333, 0.6667, 0.4659], ["Ga", 0.3333, 0.1667, 0.4659], ["Ga", 0.5, 0.5, 0.4659], ["Ga", 0.6667, 0.8333, 0.4659], ["Ga", 0.5, 0.0, 0.4659], ["Ga", 0.6667, 0.3333, 0.4659], ["Ga", 0.8333, 0.6667, 0.4659], ["Ga", 0.8333, 0.1667, 0.4659], ["N", 0.1667, 0.6667, 0.4528], ["N", 0.3333, 1.0, 0.4528], ["N", 0.1667, 0.1667, 0.4528], ["N", 0.3333, 0.5, 0.4528], ["N", 0.5, 0.8333, 0.4528], ["N", 0.5, 0.3333, 0.4528], ["N", 0.6667, 0.6667, 0.4528], ["N", 0.8333, 1.0, 0.4528], ["N", 0.6667, 0.1667, 0.4528], ["N", 0.8333, 0.5, 0.4528], ["N", 0.0, 0.8333, 0.4528], ["N", 1.0, 0.3333, 0.4528], ["Ga", 0.1667, 0.6667, 0.4129], ["Ga", 0.3333, 1.0, 0.4129], ["Ga", 0.1667, 0.1667, 0.4129], ["Ga", 0.3333, 0.5, 0.4129], ["Ga", 0.5, 0.8333, 0.4129], ["Ga", 0.5, 0.3333, 0.4129], ["Ga", 0.6667, 0.6667, 0.4129], ["Ga", 0.8333, 1.0, 0.4129], ["Ga", 0.6667, 0.1667, 0.4129], ["Ga", 0.8333, 0.5, 0.4129], ["Ga", 0.0, 0.8333, 0.4129], ["Ga", 1.0, 0.3333, 0.4129], ["N", 0.0, 0.5, 0.3999], ["N", 0.1667, 0.8333, 0.3999], ["N", 0.0, 0.0, 0.3999], ["N", 0.1667, 0.3333, 0.3999], ["N", 0.3333, 0.6667, 0.3999], ["N", 0.3333, 0.1667, 0.3999], ["N", 0.5, 0.5, 0.3999], ["N", 0.6667, 0.8333, 0.3999], ["N", 0.5, 0.0, 0.3999], ["N", 0.6667, 0.3333, 0.3999], ["N", 0.8333, 0.6667, 0.3999], ["N", 0.8333, 0.1667, 0.3999], ["Ga", 0.0, 0.5, 0.36], ["Ga", 0.1667, 0.8333, 0.36], ["Ga", 0.0, 0.0, 0.36], ["Ga", 0.1667, 0.3333, 0.36], ["Ga", 0.3333, 0.6667, 0.36], ["Ga", 0.3333, 0.1667, 0.36], ["Ga", 0.5, 0.5, 0.36], ["Ga", 0.6667, 0.8333, 0.36], ["Ga", 0.5, 0.0, 0.36], ["Ga", 0.6667, 0.3333, 0.36], ["Ga", 0.8333, 0.6667, 0.36], ["Ga", 0.8333, 0.1667, 0.36], ["N", 0.1667, 0.6667, 0.347], ["N", 0.3333, 1.0, 0.347], ["N", 0.1667, 0.1667, 0.347], ["N", 0.3333, 0.5, 0.347], ["N", 0.5, 0.8333, 0.347], ["N", 0.5, 0.3333, 0.347], ["N", 0.6667, 0.6667, 0.347], ["N", 0.8333, 1.0, 0.347], ["N", 0.6667, 0.1667, 0.347], ["N", 0.8333, 0.5, 0.347], ["N", 0.0, 0.8333, 0.347], ["N", 1.0, 0.3333, 0.347], ["H", 0.3333, 1.0, 0.3262], ["H", 0.1667, 0.1667, 0.3262], ["H", 0.3333, 0.5, 0.3262], ["H", 0.5, 0.8333, 0.3262], ["H", 0.6667, 0.6667, 0.3262], ["H", 0.6667, 0.1667, 0.3262], ["H", 0.8333, 0.5, 0.3262], ["H", 0.0, 0.8333, 0.3262], ["H", 1.0, 0.3333, 0.3262], ["Ga", 0.998, 0.4979, 0.0024], ["Ga", 0.1639, 0.8307, 0.0007], ["Ga", 0.9998, 0.9968, 0.9991], ["Ga", 0.1631, 0.3358, 0.0002], ["Ga", 0.3326, 0.6697, 0.0002], ["Ga", 0.3328, 0.1664, 0.9988], ["Ga", 0.4956, 0.5024, 0.0003], ["Ga", 0.6626, 0.8417, 0.996], ["Ga", 0.5103, 0.999, 0.0025], ["Ga", 0.6627, 0.3314, 0.001], ["Ga", 0.8261, 0.6646, 0.0014], ["Ga", 0.8324, 0.1615, 0.9979], ["N", 0.1641, 0.6647, 0.0137], ["N", 0.3367, 0.0002, 0.0114], ["N", 0.168, 0.169, 0.012], ["N", 0.3301, 0.4996, 0.0135], ["N", 0.4976, 0.8282, 0.0148], ["N", 0.4968, 0.3343, 0.0122], ["N", 0.6623, 0.6702, 0.0123], ["N", 0.8333, 0.9957, 0.0122], ["N", 0.6719, 0.1732, 0.014], ["N", 0.8293, 0.4988, 0.0133], ["N", 0.9966, 0.8272, 0.0135], ["N", 0.9981, 0.333, 0.0137], ["Ga", 0.167, 0.6664, 0.0532], ["Ga", 0.3341, 0.0003, 0.0524], ["Ga", 0.1666, 0.1672, 0.0522], ["Ga", 0.3327, 0.5001, 0.0528], ["Ga", 0.5004, 0.8318, 0.0534], ["Ga", 0.4993, 0.3337, 0.0526], ["Ga", 0.6657, 0.6684, 0.0522], ["Ga", 0.8326, 0.9987, 0.0519], ["Ga", 0.6688, 0.1681, 0.0532], ["Ga", 0.8327, 0.5, 0.0532], ["Ga", 0.9993, 0.8326, 0.053], ["Ga", 0.9995, 0.3325, 0.053], ["N", 0.0, 0.5, 0.066], ["N", 0.1667, 0.8333, 0.066], ["N", 0.0, 0.0, 0.066], ["N", 0.1667, 0.3333, 0.066], ["N", 0.3333, 0.6667, 0.066], ["N", 0.3333, 0.1667, 0.066], ["N", 0.5, 0.5, 0.066], ["N", 0.6667, 0.8333, 0.066], ["N", 0.5, 0.0, 0.066], ["N", 0.6667, 0.3333, 0.066], ["N", 0.8333, 0.6667, 0.066], ["N", 0.8333, 0.1667, 0.066], ["Ga", 0.0, 0.5, 0.1058], ["Ga", 0.1667, 0.8333, 0.1058], ["Ga", 0.0, 0.0, 0.1058], ["Ga", 0.1667, 0.3333, 0.1058], ["Ga", 0.3333, 0.6667, 0.1058], ["Ga", 0.3333, 0.1667, 0.1058], ["Ga", 0.5, 0.5, 0.1058], ["Ga", 0.6667, 0.8333, 0.1058], ["Ga", 0.5, 0.0, 0.1058], ["Ga", 0.6667, 0.3333, 0.1058], ["Ga", 0.8333, 0.6667, 0.1058], ["Ga", 0.8333, 0.1667, 0.1058], ["N", 0.1667, 0.6667, 0.1189], ["N", 0.3333, 1.0, 0.1189], ["N", 0.1667, 0.1667, 0.1189], ["N", 0.3333, 0.5, 0.1189], ["N", 0.5, 0.8333, 0.1189], ["N", 0.5, 0.3333, 0.1189], ["N", 0.6667, 0.6667, 0.1189], ["N", 0.8333, 1.0, 0.1189], ["N", 0.6667, 0.1667, 0.1189], ["N", 0.8333, 0.5, 0.1189], ["N", 0.0, 0.8333, 0.1189], ["N", 1.0, 0.3333, 0.1189], ["Ga", 0.1667, 0.6667, 0.1588], ["Ga", 0.3333, 1.0, 0.1588], ["Ga", 0.1667, 0.1667, 0.1588], ["Ga", 0.3333, 0.5, 0.1588], ["Ga", 0.5, 0.8333, 0.1588], ["Ga", 0.5, 0.3333, 0.1588], ["Ga", 0.6667, 0.6667, 0.1588], ["Ga", 0.8333, 1.0, 0.1588], ["Ga", 0.6667, 0.1667, 0.1588], ["Ga", 0.8333, 0.5, 0.1588], ["Ga", 0.0, 0.8333, 0.1588], ["Ga", 1.0, 0.3333, 0.1588], ["N", 0.0, 0.5, 0.1718], ["N", 0.1667, 0.8333, 0.1718], ["N", 0.0, 0.0, 0.1718], ["N", 0.1667, 0.3333, 0.1718], ["N", 0.3333, 0.6667, 0.1718], ["N", 0.3333, 0.1667, 0.1718], ["N", 0.5, 0.5, 0.1718], ["N", 0.6667, 0.8333, 0.1718], ["N", 0.5, 0.0, 0.1718], ["N", 0.6667, 0.3333, 0.1718], ["N", 0.8333, 0.6667, 0.1718], ["N", 0.8333, 0.1667, 0.1718], ["Ga", 0.0, 0.5, 0.2117], ["Ga", 0.1667, 0.8333, 0.2117], ["Ga", 0.0, 0.0, 0.2117], ["Ga", 0.1667, 0.3333, 0.2117], ["Ga", 0.3333, 0.6667, 0.2117], ["Ga", 0.3333, 0.1667, 0.2117], ["Ga", 0.5, 0.5, 0.2117], ["Ga", 0.6667, 0.8333, 0.2117], ["Ga", 0.5, 0.0, 0.2117], ["Ga", 0.6667, 0.3333, 0.2117], ["Ga", 0.8333, 0.6667, 0.2117], ["Ga", 0.8333, 0.1667, 0.2117], ["N", 0.1667, 0.6667, 0.2247], ["N", 0.3333, 1.0, 0.2247], ["N", 0.1667, 0.1667, 0.2247], ["N", 0.3333, 0.5, 0.2247], ["N", 0.5, 0.8333, 0.2247], ["N", 0.5, 0.3333, 0.2247], ["N", 0.6667, 0.6667, 0.2247], ["N", 0.8333, 1.0, 0.2247], ["N", 0.6667, 0.1667, 0.2247], ["N", 0.8333, 0.5, 0.2247], ["N", 0.0, 0.8333, 0.2247], ["N", 1.0, 0.3333, 0.2247], ["H", 0.3333, 1.0, 0.2455], ["H", 0.1667, 0.1667, 0.2455], ["H", 0.3333, 0.5, 0.2455], ["H", 0.5, 0.8333, 0.2455], ["H", 0.6667, 0.6667, 0.2455], ["H", 0.6667, 0.1667, 0.2455], ["H", 0.8333, 0.5, 0.2455], ["H", 0.0, 0.8333, 0.2455], ["H", 1.0, 0.3333, 0.2455], ["O", 0.7708, 0.5226, 0.869], ["Nb", 0.0426, 0.2213, 0.6301], ["Nb", 0.268, 0.8972, 0.6734], ["O", 0.6405, 0.3759, 0.7556], ["Nb", 0.7317, 0.5649, 0.689], ["O", 0.8323, 0.2822, 0.7004], ["O", 0.5147, 0.2939, 0.9109], ["O", 0.2066, 0.6978, 0.9071], ["O", 0.6655, 0.6381, 0.7101], ["O", 0.656, 0.2313, 0.801], ["O", 0.3547, 0.6904, 0.6081], ["Nb", 0.0419, 0.7504, 0.7359], ["O", 0.1201, 0.5935, 0.8471], ["O", 0.9987, 0.7634, 0.8431], ["Nb", 0.3262, 0.8227, 0.7835], ["Al", 0.1788, 0.0715, 0.9431], ["Nb", 0.8189, 0.2477, 0.8875], ["O", 0.3644, 0.6154, 0.8573], ["O", 0.6542, 0.2962, 0.6093], ["Nb", 0.9372, 0.5751, 0.8463], ["O", 0.891, 0.3781, 0.861], ["O", 0.1706, 0.7969, 0.9639], ["O", 0.4452, 0.0077, 0.6996], ["O", 0.9977, 0.292, 0.9083], ["O", 0.6404, 0.1506, 0.7314], ["Nb", 0.4939, 0.8175, 0.6292], ["O", 0.5993, 0.4986, 0.6582], ["O", 0.6267, 0.9991, 0.9745], ["O", 0.3274, 0.5351, 0.9137], ["O", 0.3598, 0.075, 0.6534], ["O", 0.5251, 0.8078, 0.9087], ["O", 0.399, 0.0867, 0.7603], ["O", 0.3853, 0.9493, 0.8115], ["Nb", 0.3588, 0.6852, 0.8913], ["O", 0.8626, 0.1721, 0.808], ["O", 0.9513, 0.4639, 0.6064], ["O", 0.4845, 0.5188, 0.9617], ["O", 0.4376, 0.8725, 0.7532], ["O", 0.657, 0.8298, 0.6087], ["O", 0.9638, 0.3075, 0.6523], ["Nb", 0.6099, 0.9546, 0.9362], ["O", 0.3866, 0.8714, 0.8698], ["O", 0.1443, 0.7557, 0.7688], ["Al", 0.4648, 0.0221, 0.7353], ["Al", 0.5024, 0.1471, 0.6272], ["O", 0.1113, 0.1637, 0.9256], ["O", 0.1226, 0.7068, 0.6632], ["O", 0.6353, 0.1461, 0.875], ["Nb", 0.8751, 0.3345, 0.7969], ["O", 0.43, 0.1587, 0.8481], ["O", 0.3472, 0.1646, 0.9595], ["O", 0.4726, 0.416, 0.8617], ["Nb", 0.0463, 0.1492, 0.8874], ["O", 0.9407, 0.6566, 0.9229], ["O", 0.185, 0.3762, 0.9619], ["O", 0.5296, 0.5282, 0.6073], ["Nb", 0.1313, 0.784, 0.928], ["O", 0.8595, 0.1769, 0.6094], ["O", 0.5064, 0.9973, 0.6106], ["O", 0.6697, 0.8102, 0.9571], ["O", 0.6529, 0.3734, 0.7014], ["Nb", 0.5996, 0.4492, 0.8879], ["O", 0.6283, 0.9783, 0.8356], ["Al", 0.647, 0.6474, 0.947], ["Nb", 0.3244, 0.2429, 0.838], ["O", 0.0053, 0.9741, 0.8779], ["O", 0.9631, 0.8442, 0.7428], ["O", 0.1028, 0.7769, 0.608], ["O", 0.6468, 0.1948, 0.6529], ["O", 0.05, 0.0519, 0.6104], ["O", 0.6405, 0.5919, 0.9133], ["O", 0.3938, 0.8498, 0.6575], ["Nb", 0.235, 0.5331, 0.826], ["O", 0.8639, 0.5071, 0.6525], ["O", 0.207, 0.2542, 0.87], ["O", 0.1629, 0.1935, 0.6519], ["O", 0.8672, 0.9266, 0.8281], ["O", 0.5455, 0.7133, 0.6521], ["O", 0.7567, 0.0728, 0.9164], ["Nb", 0.8358, 0.3483, 0.6334], ["O", 0.164, 0.3549, 0.607], ["O", 0.5021, 0.0436, 0.9342], ["O", 0.3501, 0.1513, 0.609], ["O", 0.8938, 0.5744, 0.7192], ["Al", 0.8085, 0.0392, 0.8329], ["O", 0.0504, 0.9738, 0.9656], ["Nb", 0.9922, 0.7185, 0.6395], ["O", 0.265, 0.387, 0.8241], ["Al", 0.2078, 0.0805, 0.6343], ["O", 0.6942, 0.9936, 0.6794], ["O", 0.8873, 0.1347, 0.8652], ["O", 0.3347, 0.672, 0.7986], ["Al", 0.0058, 0.9262, 0.8426], ["O", 0.8857, 0.3639, 0.7592], ["Nb", 0.8286, 0.4863, 0.944], ["Nb", 0.6513, 0.6421, 0.6334], ["O", 0.0676, 0.4402, 0.804], ["O", 0.1679, 0.0735, 0.831], ["O", 0.1808, 0.8572, 0.7097], ["Al", 0.3354, 0.5283, 0.9494], ["O", 0.351, 0.6782, 0.9635], ["O", 0.1935, 0.9652, 0.9179], ["O", 0.8653, 0.4973, 0.8131], ["O", 0.111, 0.9148, 0.6528], ["Al", 0.5035, 0.2014, 0.9406], ["Nb", 0.7736, 0.3607, 0.728], ["Nb", 0.5245, 0.2469, 0.7806], ["O", 0.7718, 0.6121, 0.9638], ["Al", 0.037, 0.2595, 0.9418], ["O", 0.6513, 0.323, 0.9618], ["Nb", 0.6553, 0.1199, 0.6884], ["Nb", 0.494, 0.017, 0.8484], ["O", 0.4226, 0.2993, 0.8026], ["O", 0.907, 0.1794, 0.9646], ["O", 0.8227, 0.6757, 0.6105], ["O", 0.8379, 0.7238, 0.6607], ["O", 0.7914, 0.3706, 0.914], ["O", 0.9645, 0.4841, 0.9637]]}, "definitions": "The barrier for holes is the channel's valence edge less the insulator's, and that for electrons is the insulator's conduction edge less the channel's. By our own rule, the glass's valence edge passes over one filled level for every 20 anions, which in oxides usually puts it 0.2 to 0.7 eV under the highest, and with nitrogen can put it further. Its conduction edge passes over up to as many empty levels that are spread over fewer than ten atoms.", "run_times": ["r²SCAN and HSE06 on the channel's crystal (4 atoms): 11 s on 16 vCPUs (Intel Xeon).", "melt, quench and vibrations of the glass with PET-MAD, 6 runs (96 atoms): 1,932 to 2,363 s each on 4 vCPUs (AMD EPYC).", "r²SCAN relaxation of the glass in the DFT code, 6 runs (96 atoms): 235 to 810 s each on 16 vCPUs (AMD EPYC, Intel Xeon).", "levels of the glass in the DFT code, once with HSE06 and twice with dielectric-dependent PBE0, 6 runs (96 atoms): 204 to 432 s each on 16 vCPUs (AMD EPYC, Intel Xeon).", "melt and quench of the insulator on the channel with PET-MAD, 10 runs (286 atoms): 745 to 2,671 s each on 16 vCPUs (AMD EPYC, Intel Xeon).", "r²SCAN relaxation of the stack in the DFT code, 10 runs (376 atoms): 476 to 778 s each on 16 vCPUs (AMD EPYC, Intel Xeon)."]}